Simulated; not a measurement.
{"formula": "CsAgSe4", "space_group": "P2_12_12_1", "property": "orbital make-up of the electronic states", "method": {"name": "r²SCAN+rVV10, with Löwdin's projections of the states", "program": "our DFT code", "known_error": "In our tests on 61 crystals, our DFT code and VASP agreed within 0.05 eV on a centre and 1 point on a share nine times in ten, but another choice of orbitals often changes a share by 10 to 60% of itself, and typically moves a centre by 0.1 eV, or by 0.3 for an early metal's d and 0.7 for a metal's p."}, "notes": ["Our DFT code projects the states on free atoms' orbitals, made orthogonal by Löwdin's method, and our own script averages over energy, so counts and shares are approximate.", "A shell's centre is the mean energy of the middle 80% of its filled states, over all its element's atoms, and its marks are the means around their 10% and 90% points. Its count includes its share of the bonds, so a formally empty shell has one too.", "Energies are from the valence-band top, and states are counted down to −12 eV, or −17 for Cs 5p and Se 4p. A shell may have gaps between its marks, so its centre is a mean and needn't be a level. Weight in a distant band can pull a mark far out, and the centre too.", "The shares of the highest filled and the lowest empty state are means over any states that are degenerate with them. Those within 0.3 eV can differ, since a flatter band nearby can outweigh that state.", "The rest of the states lies in shells that aren't named, such as most elements' outer s, or in no orbital, as between the atoms. Most metals' empty p shells aren't projected on, so their neighbours' counts and shares take in part of that weight.", "The empty d shell of Cs isn't projected on, so the other atoms' shares take in part of that weight.", "These states are calculated without spin–orbit coupling, which would split Cs 5p and Se 4p.", "The remaining notes are on the crystal's structure and ground state.", "r²SCAN+rVV10 puts Cu's and Ag's filled d levels too high, so such a compound's gap is typically 0.6 to 1.1 eV too narrow, and can close."], "values": {"filled_shells": {"Cs 5p": {"electrons_per_atom": 6.0, "centre_eV": -8.2, "lower_mark_eV": -8.3, "upper_mark_eV": -7.8}, "Ag 4d": {"electrons_per_atom": 9.8, "centre_eV": -3.46, "lower_mark_eV": -4.4, "upper_mark_eV": -1.7}, "Se 4p": {"electrons_per_atom": 4.4, "centre_eV": -2.84, "lower_mark_eV": -6.3, "upper_mark_eV": -0.5}}, "shares_within_0.3_eV_of_the_valence_band_top_percent": {"Se 4p": 86, "Ag 4d": 9, "the rest": 5}, "shares_within_0.3_eV_of_the_conduction_band_bottom_percent": {"Se 4p": 77, "Ag 4d": 2, "the rest": 20}, "shares_of_the_highest_filled_state_percent": {"Se 4p": 86, "Ag 4d": 10, "the rest": 4}, "shares_of_the_lowest_empty_state_percent": {"Se 4p": 75, "Ag 4d": 3, "the rest": 22}}, "structure": {"cell": {"a": 5.807, "b": 9.018, "c": 13.744}, "sites": [["Cs", "4a", 0.1573, 0.0571, 0.3334], ["Ag", "4a", 0.0478, 0.1276, 0.0592], ["Se", "4a", 0.1012, 0.5758, 0.9254], ["Se", "4a", 0.1276, 0.6891, 0.612], ["Se", "4a", 0.1431, 0.3617, 0.8242], ["Se", "4a", 0.21, 0.862, 0.0968]], "relaxed_in": "r²SCAN+rVV10", "starting_structure": "a measured one from the Crystallography Open Database"}, "ground_state": {"method": "r²SCAN+rVV10", "program": "our DFT code", "energy_above_hull_meV_per_atom": 0, "magnetic_order": "none"}, "notes_on_the_results": {"notes": ["The highest energy at which Cs 5p holds most of the states is −8.03 eV, and the next band begins 2.30 eV above that."]}, "run_times": {"this_property": ["Our DFT code, r²SCAN+rVV10 single point with density of states (24 atoms, 45 k-points, 240-point k-mesh for the density of states): 3.8 min on 16 vCPUs (AMD EPYC)."]}}